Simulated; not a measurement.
{"formula": "Ba3Rh2IrO9", "space_group": "R-3m", "property": "Mössbauer parameters", "of": {"nucleus": "193Ir"}, "method": {"name": "r²SCAN", "program": "dft", "known_error": "These runs use the DFT code's usual PAW data, as the ground state did."}, "notes": ["The hyperfine field rests on the calculated magnetic order, leaves out its orbital and dipolar parts, which can be as large, and isn't given as a value. It has hardly been tested at this nucleus, and may be several times off.", "Spin–orbit coupling is left out, which can move the gradients at and beside Ir. In our tests it moved some heavy elements' by next to nothing, and Bi's in Bi₂Se₃ by over half.", "The gradients are those of the magnetic state, whose order, uneven filling of the orbitals or slight distortion can give a site a gradient or an asymmetry that the structure's symmetry forbids.", "The remaining notes are on the crystal's structure and ground state.", "Without a U, r²SCAN can turn an insulating oxide or halide with moments into a metal.", "r²SCAN can give a metal moments that are too large, or that the real one lacks, and can choose the wrong order."], "caution": "The crystal's structure or ground state is in some doubt; see the notes after the results.", "values": {"sites": {"Ir": {"isomer_shift_mm_per_s": -0.4, "quadrupole_splitting_mm_per_s": 5.45, "Vzz_1e21_V_per_m2": 35.4, "asymmetry": 0, "Vzz_axis": "along c", "contact_hyperfine_field_T": null}}}, "structure": {"cell": {"a": 5.774, "c": 21.695}, "sites": [["Ba", "3a", 0, 0, 0], ["Ba", "6c", 0, 0, 0.224], ["Rh", "6c", 0, 0, 0.3851], ["Ir", "3b", 0, 0, 0.5], ["O", "9e", 0.5, 0, 0], ["O", "18h", 0.1571, 0.8429, 0.5572]], "relaxed_in": "r²SCAN", "starting_structure": "a guess, made by putting other elements into another crystal's structure, and relaxing or resizing it with learned potentials"}, "ground_state": {"method": "r²SCAN", "program": "dft", "energy_above_hull_meV_per_atom": 17, "magnetic_order": "ferromagnetic"}, "notes_on_the_results": {"notes": ["The parameters are for atoms at rest. Velocities are for the γ ray of 73 keV. The splitting has the sign of eQVzz, for the ground level's tabulated quadrupole moment Q of +751 mb (Stone, IAEA, INDC(NDS)-0833, 2021).", "At Ir the calculation gives a contact hyperfine field of −7.8 T, counted as positive along the crystal's net spin moment.", "By Löwdin's projections in the DFT code, Ir's d orbitals hold 6.99 electrons, and dxy + dx²−y² − (dxz + dyz)/2 − dz² is +0.51, with z along the axis of Vzz. These counts move charge from anions to cations, so they compare only between sites with like neighbours, and to about 0.03 electron. A positive imbalance makes Vzz more positive, but uneven p orbitals, which aren't counted, often outweigh it.", "The isomer shift is against Ir metal, from the density at the nucleus by a straight line that is fitted to the measured shifts of 7 sites. So few sites make the known error itself unsure, and five of them are complex ions, which we calculated in salts of our own choice.", "The remaining notes are on the crystal's structure and ground state.", "The Rh ions lie on a symmetry axis and, by a rough count from the net moment, may have their d level partly filled. Uniform strains that split it led to no clearly lower state, but no run started from a Jahn–Teller distortion that alternates from ion to ion. So r²SCAN could have missed a gap that needs such a distortion, or an order of the orbitals or charges."]}, "run_times": {"this_property": ["r²SCAN single point with electric field gradients (15 atoms, 1,323 k-points, spin-polarised): 59 s on 16 vCPUs (Intel Xeon).", "r²SCAN single point with electric field gradients on a coarser k-mesh as a check (15 atoms, 500 k-points, spin-polarised): 1.7 min on 4 vCPUs (Intel Xeon).", "r²SCAN single point (15 atoms, 784 k-points, spin-polarised): 40 s on 16 vCPUs (AMD EPYC).", "Together these used 33 vCPU-minutes."]}}